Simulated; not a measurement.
{"formula": "BaY2O4", "space_group": "Pnma", "property": "point defect", "of": {"defect": "interstitial Ba"}, "method": {"name": "HSE06 supercell at one k-point, with the atoms relaxed from where r²SCAN left them after a search in PBEsol, and corrected for its size", "program": "VASP 6.6.1, with our DFT code for the band gap and the permittivities, and pydefect 0.10.1 for the correction", "known_error": "This sort of defect wasn't checked systematically, but donors' levels deeper than 0.1 eV were 0.3 eV from measured ones on average, and anion vacancies' 0.5 eV; those tests had no relaxation in the hybrid."}, "notes": ["Charges from +2 to 0 were calculated, in a supercell of 84 atoms whose images lie 10.4 Å apart. There, at one mean-value k-point, away from Γ, VASP relaxed 29 defect structures with PBEsol, and then, with r²SCAN, the best at each charge that the defect held. A relaxation stops, often at its first step in the second functional, once it is predicted to gain under 4 meV more in the first or 8 meV in the second, and that gain is counted. One that runs out of steps may have up to 50 meV left. The size correction (after Kumagai and Oba) uses a static permittivity of 17.5 to 18.7 by axis.", "Only its likeliest places were calculated, so a lower one may have been missed. Only the nearest neighbours are listed, so longer bonds may be left out.", "The remaining notes are on the crystal's structure and ground state.", "The gap in r²SCAN is typically 20 to 30% too narrow, by our tests."], "caution": "Some of these results are doubtful; see the notes after them.", "structure": {"cell": {"a": 10.412, "b": 3.455, "c": 12.127}, "sites": [["Ba", "4c", 0.2468, 0.25, 0.1491], ["Y", "4c", 0.0735, 0.25, 0.3889], ["Y", "4c", 0.078, 0.25, 0.8911], ["O", "4c", 0.0709, 0.25, 0.5742], ["O", "4c", 0.2906, 0.25, 0.8405], ["O", "4c", 0.384, 0.25, 0.5183], ["O", "4c", 0.4813, 0.25, 0.283]], "relaxed_in": "r²SCAN", "starting_structure": "a calculated one from the Materials Project"}, "values": {"host_band_gap_eV": 4.85, "stable_charges": [2, 1, 0], "further_charges_may_be_stable": true, "transition_levels": [{"charges": "+2/+1", "above_valence_band_eV": 4.45, "below_conduction_band_eV": 0.4}, {"charges": "+1/0", "above_valence_band_eV": null, "below_conduction_band_eV": null}], "capture_of_a_carrier": {"charge_before": 1, "captures": "hole", "zero_phonon_line_eV": 4.45, "relaxation_energy_eV": 0.71, "mean_phonon_energy_meV": 50, "huang_rhys_factor": null, "classical_barrier_to_nonradiative_capture_eV": 4.98, "emission_peak_if_radiative_eV": 3.75, "emission_width_at_300_K_eV": 0.51}}, "ground_state": {"method": "r²SCAN", "program": "our DFT code", "energy_above_hull_meV_per_atom": 0, "magnetic_order": "none"}, "notes_on_the_results": {"notes": ["VASP then relaxed the perfect cell and four of the defect's structures in HSE06, on the same lattice. The perfect cell's atoms moved by up to 0.01 Å, which gained 0.02 eV, and the defect's structures were given the same moves beforehand. The valence-band top is the perfect cell's highest level, moved by r²SCAN's step from its k-point to the true top. The gap of 4.85 eV is HSE06's by our DFT code on r²SCAN's structure, plus the 0.01 eV by which relaxing widened it at the cell's k-point.", "With r²SCAN, VASP also ran the states that are stable or nearly so in a larger supercell, of 168 atoms whose images lie 14.7 Å apart, but at a charge of +1, a carrier that was held in the first cell didn't stay localised there. So they all keep the first cell's energies, of which that state's is less sure than usual.", "As the Fermi level rises through the gap, the defect's charge goes from +2 to +1, then 0. (+2/+1) lies 4.45 eV above the valence-band top and 0.40 eV below the conduction-band bottom. (+1/0) isn't settled: at a charge of 0, a further electron may well be held like the one before it, but this method can't show by how much. It isn't known whether the defect can turn negative.", "Counting from the valence-band top, the study from r²SCAN's energies, in HSE06's gap of 4.84 eV on r²SCAN's structure, has (+2/+1) at 4.22 eV; (+1/0) not settled. That study's energy at a charge of +1 isn't plain r²SCAN's, whose self-interaction tends to spread a carrier. The trapped electron's energy is taken from its orbital, as calculated in the same structure without that carrier. Not all of that study's levels are settled.", "At a charge of +2, it has 5 O at 2.33 to 2.70 Å, and one Ba atom has moved 0.9 Å away from it. At a charge of +1, with one unpaired electron and 46% of the atoms' spin on two Ba, it has 5 O at 2.38 to 2.62 Å, 1 Ba at 2.85 Å and 1 Y at 2.89 Å, and one Ba atom has moved 1.0 Å away from it.", "At a charge of 0 it can rearrange, but the best such structure that was found misses being stable by 0.20 eV where it comes nearest: it has 4 O at 2.40 to 2.62 Å, 1 Y at 2.74 Å and 2 Ba at 2.85 Å, and one O atom has moved 1.0 Å away from it.", "The defect's own relaxation in HSE06 gained 0.03 eV at +2, 0.03 eV at +1 and 0.03 eV at 0. With self-interaction taken out, the study in r²SCAN traps an electron 0.62 eV from the conduction-band bottom, at a charge of +1. Methods can differ by half an eV or more on such a carrier, even on one structure.", "At a charge of +1 the defect can capture a hole from the valence-band top, which frees 4.45 eV. The atoms then move, by 7.1 amu^½ Å in mass-weighted distance, and give 0.71 eV to phonons, so the emission peaks at 3.75 eV. Of that relaxation, 0.29 eV is the correction for the cell's size, mostly for the ions' polarisation beyond it. The motion and its forces are only those within the cell. By the forces that set off that motion, the phonons' mean energy is 50 meV, and so the Huang–Rhys factor is 14. That makes the band 0.44 eV wide at half its height in the cold, and 0.51 eV at 300 K. The two states' parabolas cross 5.0 eV up, which is the classical barrier to capture without light. Any error in HSE06's gap passes into these energies. Stiff modes rule the phonons' mean energy, and far softer ones the atoms' motion, so that Huang–Rhys factor can't be trusted. In our one test, HSE06 put the emission of C in GaN 0.6 eV too low.", "These further numbers aren't settled. By HSE06's own states, at +2, +1 and 0, (+1/0) lies 0.17 eV inside the conduction band.", "HSE06 often makes so wide a gap too narrow, by a few tenths of an eV or, in the widest, by over 2 eV, so levels may lie further from one edge or both than is given, and one just inside the true gap may be missed.", "The remaining notes are on the crystal's structure and ground state.", "Learned potentials relaxed some other structures of this formula and put them higher, and DFT didn't calculate them, so one may still be lower."]}, "run_times": {"this_property": ["Our DFT code, r²SCAN single point (28 atoms, 24 k-points): 22 s on 4 vCPUs (Intel Xeon 6975P-C).", "Our DFT code, HSE06 single point with band energies (28 atoms, 12 k-points, bands at 4 k-points): 2.0 min on 16 vCPUs (AMD EPYC).", "Our DFT code, r²SCAN single point with band energies (28 atoms, 48 k-points, bands at 4 k-points): 22 s on 4 vCPUs (Intel Xeon 6975P-C).", "Our DFT code, r²SCAN DFPT Γ-point phonons, permittivity and Born charges with their ground state (28 atoms, 24 k-points, further k-points of its own for the field's response): 56 s on 16 vCPUs (AMD EPYC).", "pydefect, finite-size charge corrections, 33 runs: 2 to 6 s each on 4 vCPUs, summing to 93 s.", "Its runs, timed or not, include those on the perfect crystal, and the semilocal search for the defect's structures."]}}